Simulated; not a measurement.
{"formula": "Na4ScPa3Se8", "space_group": "R-3m", "property": "electric field gradients and quadrupole couplings", "method": {"name": "r²SCAN+rVV10", "program": "dft", "known_error": "In our tests on 74 crystals, none a known magnet or with a U, 83 quadrupole couplings lay typically 10% from the measured ones, but small ones can be far off, and in four salts with nearly degenerate d orbitals Fe's Mössbauer splittings were mostly 1.6 to 3 times too large."}, "notes": ["The gradients are for atoms at rest. Vzz is the tensor's principal value of largest size. A coupling is the size of eQVzz/h, for the isotope's tabulated quadrupole moment Q (Stone, IAEA, INDC(NDS)-0833, 2021). A site's number counts its element's sites in the structure's order.", "Spin–orbit coupling is left out, which can move the gradients at and beside Pa. In our tests it moved some heavy elements' by next to nothing, and Bi's in Bi₂Se₃ by over half.", "The gradients are those of the magnetic state, whose order, uneven filling of the orbitals or slight distortion can give a site a gradient or an asymmetry that the structure's symmetry forbids. Where it makes a site's atoms differ, the largest is given. An NQR line leaves out the hyperfine field of that order, which would split it.", "The remaining notes are on the crystal's structure and ground state.", "Few compounds of Pa have been made, so a missing competing phase is likelier than usual.", "A partly filled 5f shell has several states in r²SCAN, and a calculation can end in one that is up to 0.1 eV per atom above the lowest, with another gap and another ranking of the magnetic orders.", "r²SCAN puts the filled 5f levels of protactinium too high and the empty ones too low, so the real gap may be much wider than r²SCAN's.", "r²SCAN+rVV10 can choose the wrong magnetic order, or give one to a crystal that really has none."], "caution": "The crystal's structure or ground state is in some doubt; see the notes after the results.", "values": {"sites": {"Na1": {"Vzz_1e21_V_per_m2": -0.173, "asymmetry": 0.0, "Vzz_axis": "along c", "isotope": "23Na", "quadrupole_coupling_size_MHz": 0.436, "highest_NQR_line_MHz": 0.218}, "Na2": {"Vzz_1e21_V_per_m2": 0.22, "asymmetry": 0.62, "Vzz_axis": "at right angles to c", "isotope": "23Na", "quadrupole_coupling_size_MHz": 0.564, "highest_NQR_line_MHz": 0.299}, "Sc": {"Vzz_1e21_V_per_m2": -0.44, "asymmetry": 0.0, "isotope": "45Sc", "quadrupole_coupling_size_MHz": 2.32, "highest_NQR_line_MHz": 0.497}, "Pa": {"Vzz_1e21_V_per_m2": null}, "Se1": {"Vzz_1e21_V_per_m2": -0.65, "asymmetry": 0.0}, "Se2": {"Vzz_1e21_V_per_m2": 6.35, "asymmetry": 0.17}}}, "structure": {"cell": {"a": 8.069, "c": 21.166}, "sites": [["Na", "3a", 0, 0, 0], ["Na", "9e", 0.5, 0, 0], ["Sc", "3b", 0, 0, 0.5], ["Pa", "9d", 0.5, 0, 0.5], ["Se", "6c", 0, 0, 0.2495], ["Se", "18h", 0.1592, 0.8408, 0.5781]], "relaxed_in": "r²SCAN+rVV10", "starting_structure": "a calculated one from the Alexandria database"}, "ground_state": {"method": "r²SCAN+rVV10", "program": "dft", "energy_above_hull_meV_per_atom": 28, "magnetic_order": "antiferromagnetic"}, "notes_on_the_results": {"notes": ["In 10²¹ V/m², Vzz comes out as −13.4 (asymmetry 0.28) at Pa. That isn't given as a value, since the f shell may be partly filled, and this calculation can't be relied on for which of its orbitals are filled.", "The remaining notes are on the crystal's structure and ground state.", "The ground state's moments on protactinium are the spins alone, without the orbital moments that spin–orbit coupling brings. The real moments on protactinium, and their order, may be quite different, or they may vanish.", "The ground state's band edges weren't searched for again with spin–orbit coupling, so its gap with that may be too wide."]}, "run_times": {"this_property": ["r²SCAN+rVV10 single point with electric field gradients (32 atoms, 392 k-points, spin-polarised): 11 min on 16 vCPUs (Intel Xeon)."]}}